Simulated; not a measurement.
{"formula": "BaMg2AuGa", "space_group": "I4mm", "property": "orbital make-up of the electronic states", "method": {"name": "r²SCAN, with Löwdin's projections of the states", "program": "our DFT code", "known_error": "In our tests on 61 crystals, our DFT code and VASP agreed within 0.05 eV on a centre and 1 point on a share nine times in ten, but another choice of orbitals often changes a share by 10 to 60% of itself, and typically moves a centre by 0.1 eV, or by 0.3 for an early metal's d and 0.7 for a metal's p."}, "notes": ["Our DFT code projects the states on free atoms' orbitals, made orthogonal by Löwdin's method, and our own script averages over energy, so counts and shares are approximate.", "A shell's centre is the mean energy of the middle 80% of its filled states, over all its element's atoms, and its marks are the means around their 10% and 90% points. Its count includes its share of the bonds, so a formally empty shell has one too.", "Energies are from the Fermi level, and states are counted down to −12 eV, or −17 for Ba 5p, Ga 4s and Ga 4p. A shell may have gaps between its marks, so its centre is a mean and needn't be a level. Weight in a distant band can pull a mark far out, and the centre too.", "Densities of states are of both spins, and are converged to about 5%, except beside narrow peaks and in dips. Those at the Fermi level are averaged over about 0.1 eV, so beside a steep edge they take in its tail.", "The rest of the states lies in shells that aren't named, such as most elements' outer s, or in no orbital, as between the atoms. Most metals' empty p shells aren't projected on, so their neighbours' counts and shares take in part of that weight.", "The empty d shell of Ba is projected on for the shares, and not for the counts.", "The d shell of Ba is wide enough to take in part of the neighbours' states, so its weight at the Fermi level can be too high.", "These states are calculated without spin–orbit coupling, which would split Au 5d and Ba 5p."], "structure": {"cell": {"a": 4.736, "c": 11.351}, "sites": [["Ba", "2a", 0, 0, 0], ["Mg", "4b", 0, 0.5, 0.2451], ["Au", "2a", 0, 0, 0.3794], ["Ga", "2a", 0, 0, 0.6107]], "relaxed_in": "r²SCAN", "starting_structure": "a calculated one from the Open Quantum Materials Database"}, "values": {"filled_shells": {"Ba 5p": {"electrons_per_atom": 6.0, "centre_eV": -13.71, "lower_mark_eV": -13.8, "upper_mark_eV": -13.5}, "Au 5d": {"electrons_per_atom": 9.8, "centre_eV": -4.71, "lower_mark_eV": -5.0, "upper_mark_eV": -4.3}, "Ga 4s": {"electrons_per_atom": 1.7, "centre_eV": -5.9, "lower_mark_eV": -7.2, "upper_mark_eV": -2.3}, "Ga 4p": {"electrons_per_atom": 3.5, "centre_eV": -1.47, "lower_mark_eV": -4.5, "upper_mark_eV": -0.2}}, "states_at_the_fermi_level_per_eV_per_atom": 0.73, "mean_states_per_eV_per_atom_in_ranges_from_the_fermi_level": {"−1.5 to 0 eV": 0.5, "−0.3 to 0 eV": 0.73, "0 to 0.3 eV": 0.52, "0 to 1.5 eV": 0.44}, "shares_at_the_fermi_level_percent": {"Ga 4p": 37, "Ba 5d": 32, "Au 5d": 2, "Ga 4s": 1, "the rest": 28}, "states_at_the_fermi_level_per_eV_per_atom_of_its_element": {"Ba 5d": 1.17, "Au 5d": 0.072, "Ga 4s": 0.046, "Ga 4p": 1.33}}, "ground_state": {"method": "r²SCAN", "program": "our DFT code", "energy_above_hull_meV_per_atom": 44, "magnetic_order": "none"}, "notes_on_the_results": {"notes": ["Within 1.5 eV of the Fermi level the density of states, per eV and atom and averaged over about 0.1 eV, is highest (0.84) at −0.10 eV. It stays above half of that from −0.88 to +1.23 eV. Within 1.5 eV of the Fermi level it is lowest (0.26) at the upper end of that range."]}, "run_times": {"this_property": ["Our DFT code, r²SCAN single point with density of states, 2 runs (5 atoms, 8×8×8 k-mesh, 15×15×15 k-mesh for the density of states): 50 to 55 s each on 4 vCPUs (AMD EPYC).", "Of these, the runs added for the analysis of the shells (methods run: r²SCAN) used 3.3 vCPU-minutes.", "Of these, the runs added for the analysis of the Fermi level (methods run: r²SCAN) used 3.7 vCPU-minutes.", "A calculation may also rest on runs that weren't added for it."]}}